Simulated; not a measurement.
{"formula": "LaMg3Rh8", "space_group": "R3m", "property": "optical response and colour of a metal", "method": {"name": "r²SCAN", "program": "dft", "known_error": "In our tests on 21 metals, its reflectance near 633 nm missed the measured one by 4 percentage points in the median, but by 19 to 28 in copper, TiN and AuAl₂, and in an earlier test by 38 in VN."}, "notes": ["The spectrum is that of independent particles, without local fields or spin–orbit coupling. The free electrons' damping isn't calculated, but taken as 0.1 eV. The transitions between bands are smeared by 0.1 eV, and their lifetimes, which would smooth peaks and dips, are left out.", "A reflectance is a flat surface's at normal incidence, and the colour is that of its mirror reflection in daylight. They and ε are means over polarisations. The film is free-standing and has that mean ε, and the sunlight is AM1.5G. The sphere is far smaller than the wavelength, and a value for a range is a mean over photon energy.", "r²SCAN misplaces the f levels of La, so the transitions from or to them are unreliable.", "The lowest plasmon is taken as the first energy at which ε₁ rises through zero with an ε₂ under 2, or under 5 if that zero is sharp. The strongest peak of energy loss can lie far higher. Over 8 eV ε₁ often grazes zero, so the plasmon can be many eV wide, and another zero could have counted. Its energy hasn't been tested against measurement."], "values": {"unscreened_plasma_energy_of_free_electrons_eV": 4.37, "least_unscreened_plasma_energy_over_polarisations_eV": 4.11, "polarisation_of_plasmon_and_onset": "none, as they are those of the mean ε", "lowest_plasmon_eV": 9.76, "interband_onset_eV": null, "reflectance_percent": {"450 nm": 61, "550 nm": 67, "633 nm": 70, "650 nm": 71}, "permittivity_at_633_nm": {"ε1": -14, "ε2": 21}, "interband_ε2": {"0.5 eV": 77, "0.75 eV": 64, "1 eV": 61, "1.25 eV": 54, "1.5 eV": 44, "2 eV": 20, "3 eV": 12, "5 eV": 7.2}, "plasmonic_quality_−ε1/ε2_at_633_nm": 0.67, "colour_CIELAB": {"L*": 85, "a*": -1, "b*": 5, "C*": 5}, "sunlight_absorbed_by_an_opaque_piece_percent": 30, "daylight_through_a_10_nm_film_percent": 21, "width_of_hyperbolic_range_eV": 0.0, "absorption_of_a_small_sphere_in_water_um2_per_um3": {"400 to 700 nm": 15, "700 to 1350 nm": 2.8}, "mean_interband_ε2_from_800_to_2500_nm": 59}, "structure": {"cell": {"a": 5.204, "c": 25.673}, "sites": [["Mg", "3a", 0, 0, 0], ["Mg", "3a", 0, 0, 0.1163], ["Mg", "3a", 0, 0, 0.4829], ["La", "3a", 0, 0, 0.6127], ["Rh", "3a", 0, 0, 0.3008], ["Rh", "3a", 0, 0, 0.8], ["Rh", "9b", 0.165, 0.835, 0.386], ["Rh", "9b", 0.1674, 0.8326, 0.8809]], "relaxed_in": "r²SCAN", "starting_structure": "a guess, made by putting other elements into a known structure and scaling its cell"}, "ground_state": {"method": "r²SCAN", "program": "dft", "energy_above_hull_meV_per_atom": 75, "magnetic_order": "none"}, "notes_on_the_results": {"notes": ["The free electrons' plasma energy is 4.37 eV (4.5 across c and 4.1 along c). With the transitions between bands, the lowest plasmon lies at 9.76 eV, where the mean ε₁ rises through zero and ε₂, with the free electrons' part, is 1.6.", "The mean ε₂ of the transitions between bands is already over 1 at 0.3 eV, the lowest energy that is looked at, so no onset is given. A clear window, in which it stays under 1 just above the plasmon, is looked for only where the plasmon lies under 5 eV.", "The absorption of a small sphere of it in water has no strong, clear peak between 0.5 and 5 eV, but rises to 73 μm² per μm³ by 5 eV. The sphere's plasmon needs ε₁ near −3.5 and a small ε₂."]}, "run_times": {"this_property": ["r²SCAN single point with independent-particle optics (12 atoms, 338 k-points, 169-point k-mesh for the optics, 203 bands, k·p interpolation between the k-points): 2.8 min on 4 vCPUs (Intel Xeon)."]}}